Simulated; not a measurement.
{"formula": "CaC2O4", "space_group": "Pmna", "property": "point defect", "of": {"defect": "F on O's site", "site": ["O", "4h", 0, 0.4667, 0.182]}, "method": {"name": "HSE06 supercell at one k-point, with the atoms held where r²SCAN left them after a search in PBEsol, and corrected for its size", "program": "VASP 6.6.1, with our DFT code for the band gap and the permittivities, and pydefect 0.10.1 for the correction"}, "notes": ["Only the nearest neighbours are listed, so longer bonds may be left out.", "The remaining notes are on the crystal's structure and ground state.", "The gap in r²SCAN is typically 20 to 30% too narrow, by our tests."], "caution": "Some of these results are doubtful; see the notes after them.", "values": {"host_band_gap_eV": 4.93, "stable_charges": [1, 0], "transition_levels": [{"charges": "+1/0", "above_valence_band_eV": 2.81, "below_conduction_band_eV": 2.12}]}, "structure": {"cell": {"a": 7.375, "b": 6.198, "c": 9.56}, "sites": [["Ca", "4h", 0, 0.0911, 0.1797], ["C", "4e", 0.3943, 0, 0], ["C", "4h", 0, 0.4335, 0.9307], ["O", "4h", 0, 0.2311, 0.9459], ["O", "4h", 0, 0.4667, 0.182], ["O", "8i", 0.1815, 0.0502, 0.3872]], "relaxed_in": "r²SCAN", "starting_structure": "a calculated one from the Materials Project"}, "ground_state": {"method": "r²SCAN", "program": "our DFT code", "energy_above_hull_meV_per_atom": 70, "magnetic_order": "none"}, "notes_on_the_results": {"notes": ["Charges from +1 to −1 were calculated, in a supercell of 56 atoms whose images lie 9.6 Å apart. There, at one mean-value k-point, away from Γ, VASP relaxed eleven defect structures with PBEsol, and then, with r²SCAN, the best at each charge that the defect held. A relaxation stops, often at its first step in the second functional, once it is predicted to gain under 4 meV more in the first or 8 meV in the second, and that gain is counted. One that runs out of steps may have up to 50 meV left. The size correction (after Kumagai and Oba) uses a static permittivity of 4.1 to 4.5 by axis. Of three sites it is on the one that is lowest at a charge of +1, by 0.16 and 0.45 eV in PBEsol. Its other charges were started only there, and on another site its levels may differ. Of the six sites that O has, only three were calculated.", "VASP then ran HSE06 on three of the defect's structures and on the perfect cell, with the atoms held. Those are the states that were stable in r²SCAN or might become so, and the hybrid hasn't tested any other charge. The valence-band top is the perfect cell's highest level, moved by r²SCAN's step from its k-point to the true top, and the gap of 4.9 eV is HSE06's by our DFT code.", "As the Fermi level rises through the gap, the defect's charge goes from +1 to 0. (+1/0) lies 2.81 eV above the valence-band top and 2.12 eV below the conduction-band bottom. No negative state was found to be stable in the gap (though the crossing (0/−1) lies only 0.37 eV inside the conduction band).", "Counting from the valence-band top, the study from r²SCAN's energies, in the same gap, has (+1/0) at 2.67 eV; (0/−1) at 4.86 eV.", "At a charge of +1, it has 1 C at 1.36 Å, where O had 1 C at 1.24 Å. At a charge of 0, with one unpaired electron and 64% of the atoms' spin on one C and one O, it has 1 C at 1.42 Å, where O had 1 C at 1.24 Å.", "At a charge of −1, HSE06 leaves a force of 1.2 eV/Å, net of any in the perfect cell, on an atom of a localised state that misses being stable by 0.37 eV, so that state might gain up to some tenths of an eV by relaxing.", "HSE06 often makes so wide a gap too narrow, by a few tenths of an eV or, in the widest, by over 2 eV, so levels may lie further from one edge or both than is given, and one just inside the true gap may be missed.", "The remaining notes are on the crystal's structure and ground state.", "The crystal's relaxation began in space group P2/m with 28 atoms in the primitive cell, and ended within 0.03 Å of the higher symmetry of space group Pmna.", "Learned potentials relaxed some other structures of this formula and put them higher, and DFT didn't calculate them, so one may still be lower."], "on_the_method": {"known_error": "Twenty donors' levels were 0.13 eV from measured ones on average, but the eight deeper than 0.1 eV were 0.3 off and the worst 1.2."}}, "run_times": {"this_property": ["Our DFT code, r²SCAN single point (28 atoms, 24 k-points): 14 s on 4 vCPUs (AMD EPYC).", "Our DFT code, r²SCAN single point (28 atoms, 90 k-points): 12 s on 16 vCPUs (AMD EPYC).", "Our DFT code, HSE06 single point with band energies (28 atoms, 12 k-points, bands at 1 k-point): 77 s on 16 vCPUs (AMD EPYC).", "Our DFT code, r²SCAN single point with band energies (28 atoms, 54 k-points, bands at 4 k-points): 9 s on 16 vCPUs (AMD EPYC).", "Our DFT code, r²SCAN DFPT Γ-point phonons, permittivity and Born charges with their ground state (28 atoms, 24 k-points): 17 min on 16 vCPUs (AMD EPYC).", "pydefect, finite-size charge corrections, 13 runs: 2 to 3 s each on 4 vCPUs (AMD EPYC), summing to 37 s.", "Its runs, timed or not, include those on the perfect crystal, and the semilocal search for the defect's structures."]}}